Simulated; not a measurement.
{"formula": "FeMoO4", "space_group": "P2/c", "property": "refractive index and optical absorption", "method": {"name": "r²SCAN+U by independent particles, moved to HSE06's gap, without excitons, local fields, phonons or spin–orbit coupling", "program": "dft", "known_error": "We have no test on magnets, and in our tests on 54 other crystals with direct gaps over 1.2 eV, it missed the refractive index measured below the gap by 3% on average."}, "notes": ["In a magnet one shift for all transitions is crude, and those within an ion's own shell, which colour many such crystals, are missing.", "The onsets share the error of HSE06's gap. In our tests on 44 magnetic insulators of 3d metals, HSE06 missed the measured gap, mostly an edge of absorption, by 0.7 eV on average, and was usually too wide.", "The remaining notes are on the crystal's structure and ground state.", "In our tests on oxides, the gap in r²SCAN with a U missed measured ones by 0.5 eV on average, and was about as often too wide as too narrow.", "r²SCAN+U can choose the wrong magnetic order, or give one to a crystal that really has none."], "structure": {"cell": {"a": 4.75, "b": 5.691, "c": 4.95, "beta": 90.42}, "sites": [["Fe", "2e", 0, 0.1768, 0.25], ["Mo", "2f", 0.5, 0.6863, 0.25], ["O", "4g", 0.2452, 0.1237, 0.8952], ["O", "4g", 0.2872, 0.3909, 0.437]], "relaxed_in": "r²SCAN+U (U = 2.5 eV on Fe and 2.7 eV on Mo)", "starting_structure": "a calculated one from the Materials Cloud three-dimensional crystals database, as copied in the data set Massive Atomic Diversity"}, "values": {"refractive_index_at_long_wavelengths": 2.56, "electronic_permittivity": 6.53, "refractive_index_at_589_nm": 2.75, "refractive_index_at_589_nm_by_polarisation": {"along b": 2.44, "at 17° from c": 2.75, "at 17° from a": 3.03}, "birefringence_at_long_wavelengths": 0.258, "birefringence_at_589_nm": 0.592, "abbe_number": null, "onset_of_direct_absorption_at_1_per_μm_eV": 1.73, "onset_above_band_gap_eV": 0.24, "onset_of_direct_absorption_at_10_per_μm_eV": 2.98, "direct_absorption_at_589_nm_per_μm": 7.1, "efficiency_of_an_ideal_solar_cell_0.5_μm_thick_by_direct_absorption_percent": 24.2}, "ground_state": {"method": "r²SCAN+U", "program": "dft", "energy_above_hull_meV_per_atom": 10, "magnetic_order": "antiferromagnetic"}, "notes_on_the_results": {"notes": ["Every transition is moved up by 0.38 eV, which makes the least direct gap 1.54 eV, as in HSE06. The band gap in HSE06 is 1.49 eV, and without phonons nothing is absorbed between the two.", "The transition across r²SCAN+U's least direct gap is forbidden or nearly so: its Kane energy 2|p|²/m is under 0.01 eV. The first transition at that point whose mean Kane energy is 1 eV or more lies 2.69 eV higher.", "The polarisations' onsets lie close together: their spread, from where one reaches 1 per μm to where all do, is 0.06 eV.", "Up to 9 eV, the mean ε₂, smoothed, has peaks of 1.7 at 2.1 eV and 7.2 at 4.4 eV.", "Light of 589 nm lies above the direct gap, so the index there is the real part of a complex one, which we haven't tested and which can change fast with the wavelength. The mean index doesn't rise from 656 nm to 486, where it is 2.89 and 2.70, so it has no Abbe number.", "Sunlight (AM1.5G) offers 29.3 mA/cm² above the band gap of 1.49 eV, of which a film 500 nm thick on a mirror, with no reflection at its front, absorbs 22.2. With only the radiative loss of a perfect absorber with that gap, a film's efficiency would be 24.2%."]}, "run_times": {"this_property": ["HSE06 single point with band energies, 2 runs (24 atoms, 30 k-points, bands at 2 k-points, spin-polarised): 3.0 to 8.5 min each on 16 vCPUs.", "PBEsol+U single point, 2 runs (24 atoms, 12 k-points, spin-polarised): 6 to 11 s each on 4 vCPUs (AMD EPYC).", "PBEsol+U search for the lowest filling of the orbitals (24 atoms, 12 k-points, spin-polarised, light settings): 49 s on 4 vCPUs (AMD EPYC).", "r²SCAN+U single point with independent-particle optics, 2 runs (24 atoms, 150 k-points, spin-polarised): 31 s (1 k-point for the optics, 70 empty bands) and 19 min (103 empty bands) on 16 vCPUs.", "Together these used 8.3 vCPU-hours."]}}